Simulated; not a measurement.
{"formula": "Ca5SeS4", "space_group": "C2/m", "property": "point defect", "of": {"defect": "interstitial H"}, "method": {"name": "HSE06 supercell at one k-point, with the atoms held where r²SCAN left them after a search in PBEsol, and corrected for its size", "program": "VASP 6.6.1, with our DFT code for the band gap and the permittivities, and pydefect 0.10.1 for the correction", "known_error": "Hydrogen's levels were 0.09 eV from measured ones on average in eight semiconductors, though in wide gaps it came out deep where a shallow state is also seen."}, "notes": ["Charges from +1 to −1 were calculated, in a supercell of 50 atoms whose images lie 10.0 Å apart. There, at one mean-value k-point, away from Γ, VASP relaxed 13 defect structures with PBEsol, and then, with r²SCAN, the best at each charge that the defect held. A relaxation stops, often at its first step in the second functional, once it is predicted to gain under 4 meV more in the first or 8 meV in the second, and that gain is counted. One that runs out of steps may have up to 50 meV left. The size correction (after Kumagai and Oba) uses a static permittivity of 10.9 to 11.0 by axis.", "Only its likeliest places were calculated, so a lower one may have been missed. Only the nearest neighbours are listed, so longer bonds may be left out.", "The remaining notes are on the crystal's structure and ground state.", "The gap in r²SCAN is typically 20 to 30% too narrow, by our tests."], "caution": "Some of these results are doubtful; see the notes after them.", "values": {"host_band_gap_eV": 3.23, "stable_charges": [1, -1], "transition_levels": [{"charges": "+1/-1", "above_valence_band_eV": 2.05, "below_conduction_band_eV": 1.19}]}, "structure": {"cell": {"a": 13.471, "b": 4.06, "c": 9.952, "beta": 119.5}, "sites": [["Ca", "2a", 0, 0, 0], ["Ca", "4i", 0.2022, 0, 0.805], ["Ca", "4i", 0.3968, 0, 0.6038], ["Se", "2c", 0, 0, 0.5], ["S", "4i", 0.2004, 0, 0.298], ["S", "4i", 0.4006, 0, 0.0993]], "relaxed_in": "r²SCAN", "starting_structure": "a calculated one from the Alexandria database"}, "ground_state": {"method": "r²SCAN", "program": "our DFT code", "energy_above_hull_meV_per_atom": 6, "magnetic_order": "none"}, "notes_on_the_results": {"notes": ["VASP then ran HSE06 on four of the defect's structures and on the perfect cell, with the atoms held. Those are the states that were stable in r²SCAN or might become so, and the hybrid hasn't tested any other charge. The valence-band top is the perfect cell's highest level, moved by r²SCAN's step from its k-point to the true top, and the gap of 3.2 eV is HSE06's by our DFT code.", "As the Fermi level rises through the gap, the defect's charge goes from +1 to −1. (+1/−1) lies 2.05 eV above the valence-band top and 1.19 eV below the conduction-band bottom. It takes more than one electron at once (negative U), and there the charge 0 lies 0.63 eV higher.", "Counting from the valence-band top, the study from r²SCAN's energies, in the same gap, has (+1/−1) at 1.98 eV.", "At a charge of +1, it has 1 S at 1.37 Å. At a charge of −1, it has 4 Ca at 2.25 to 2.29 Å and 4 S at 2.69 Å.", "HSE06 often makes so wide a gap too narrow, by a few tenths of an eV or, in the widest, by over 2 eV, so levels may lie further from one edge or both than is given, and one just inside the true gap may be missed."]}, "run_times": {"this_property": ["Our DFT code, r²SCAN single point (10 atoms, 48 k-points): 5 s on 4 vCPUs (AMD EPYC).", "Our DFT code, HSE06 single point with band energies (10 atoms, 54 k-points, bands at 2 k-points): 95 s on 16 vCPUs (AMD EPYC).", "Our DFT code, r²SCAN single point with band energies (10 atoms, 108 k-points, bands at 4 k-points): 15 s on 4 vCPUs (AMD EPYC).", "Our DFT code, r²SCAN DFPT Γ-point phonons, permittivity and Born charges with their ground state (10 atoms, 48 k-points, further k-points of its own for the field's response): 38 s on 16 vCPUs (AMD EPYC).", "pydefect, finite-size charge corrections, 20 runs: 2 to 3 s each on 4 vCPUs, summing to 45 s.", "Its runs, timed or not, include those on the perfect crystal, and the semilocal search for the defect's structures."]}}